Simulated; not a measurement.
{"formula": "CsUH2Br8", "space_group": "P-1", "property": "magnetic ground state among collinear orders", "method": {"name": "r²SCAN+rVV10", "program": "dft", "known_error": "On compounds of Ce, Yb and the actinides in our tests, it told rightly whether a magnet has a net moment or is an antiferromagnet in 29 of 41, and gave moments to 30 of 43 that have no magnetic order. Its competing phases and elements may have used any of our builds. Put on one zero, their energies agreed within 0.13 meV per atom in nine of ten, but about one magnetic run in fifty ended in another state."}, "notes": ["The moments are spins alone, and a site's is that within a sphere whose radius is about 0.4 of its atom's shortest bond.", "A label such as Br1 counts that element's sites, in the structure's order.", "The values with spin–orbit coupling rest on a further run, with no atom moved and the spins started along c. All the others leave it out. A small change in an actinide's spin doesn't show that the coupling matters little.", "A partly filled 5f shell has several states in r²SCAN, and a calculation can end in one that is up to 0.1 eV per atom above the lowest, with another gap and another ranking of the magnetic orders.", "The moments on uranium are the spins alone, without the orbital moment, which opposes the spin and is usually as large or larger. The real moments on uranium, and their order, may be quite different, or they may vanish.", "r²SCAN puts the filled 5f levels of uranium too high and the empty ones too low, so the real gap may be much wider than r²SCAN's, as it was by 1.5 to 2 eV in our tests of three dioxides.", "With spin–orbit coupling a gap in r²SCAN+rVV10 is usually too narrow, so it needn't be nearer the real one than the gap without."], "caution": "Some of these results are doubtful; see the notes after them.", "structure": {"cell": {"a": 6.812, "b": 6.703, "c": 9.444, "alpha": 91.45, "beta": 61.34, "gamma": 81.4}, "sites": [["Cs", "1a", 0, 0, 0], ["U", "1b", 0, 0, 0.5], ["H", "2i", 0.448, 0.3938, 0.7259], ["Br", "2i", 0.0005, 0.3204, 0.6739], ["Br", "2i", 0.3205, 0.7773, 0.5518], ["Br", "2i", 0.3249, 0.1105, 0.2267], ["Br", "2i", 0.3226, 0.4508, 0.8987]], "relaxed_in": "r²SCAN+rVV10", "starting_structure": "a calculated one from the Alexandria database"}, "values": {"magnetic_order": "antiferromagnetic", "kind_of_order_is_decided_in_this_method": false, "net_moment_μB_per_formula_unit": 0.0, "site_moments_μB": {"U": [1.2, -1.2], "Br1": [0.05, -0.05], "Br2": [0.04, -0.04], "Br3": [0.04, -0.04]}, "with_spin_orbit": {"sizes_of_spin_moments_μB": {"U": 1.09}}, "without_it_on_the_same_k_points": {"sizes_of_spin_moments_μB": {"U": 1.2}}, "list_of_orders": [{"order": "the ground state's order (spins opposed in all of the U–U pairs at 6.70 Å, none at 6.81 Å and all at 8.60 Å)", "energy_meV_per_magnetic_atom": -0.3}, {"order": "spins opposed in none of the U–U pairs at 6.70 Å, all at 6.81 Å and all at 8.60 Å", "energy_meV_per_magnetic_atom": -0.3}, {"order": "spins opposed in all of the U–U pairs at 6.70 Å, none at 6.81 Å and none at 8.60 Å", "energy_meV_per_magnetic_atom": -0.2}, {"order": "spins opposed in all of the U–U pairs at 6.70 Å, all at 6.81 Å and all at 8.60 Å", "energy_meV_per_magnetic_atom": -0.2}, {"order": "parallel spins", "energy_meV_per_magnetic_atom": 0}]}, "ground_state": {"method": "r²SCAN+rVV10", "program": "dft", "energy_above_hull_meV_per_atom": 0}, "notes_on_the_results": {"notes": ["By their coarse meshes of k-points, the list's energies can be several meV off.", "The lowest orders that were compared lie within 1 meV per magnetic atom of each other, so in this method the crystal would order only below about 10 K, if at all, unless other pairs of spins couple more strongly.", "The crystal's relaxation moved far from the starting structure.", "The crystal's strongest bonds, judged by their lengths, formed chains before its relaxation, and now form a three-dimensional network.", "The magnetic order is undecided, since the lowest states are too close to rank with confidence. One of them has a net moment of 1.0 μB per formula unit, and the values are for another. Spins are opposed in all of the U–U pairs at 6.70 Å and in none at 6.81 Å. The spins form alternating (0 1 −1) layers, 5.4 Å apart. With its spins parallel, the net moment is 1.00 μB per formula unit, which counts the spin outside the spheres too.", "This is the lowest state found from 13 collinear starts. The list's distances and energies, per U, are from rougher runs with fewer k-points, on the structure relaxed from parallel spins. With the full k-points, and relaxed only where that promised a gain, this state lies 0.3 meV per U below parallel spins. Relaxing this order promised next to no gain, so its structure is the one to which the parallel start relaxed. In the rougher runs, an opposed order at −0.2 meV per U has a gap in r²SCAN+rVV10 that is 0.06 eV wider than parallel spins'. The list leaves out further states, from −0.2 up."]}}